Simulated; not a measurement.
{"formula": "C13H13ClN2OS", "space_group": "P-1", "property": "effective masses", "method": {"name": "r²SCAN+rVV10 without spin–orbit coupling or phonons, as the bare bands' conductivity masses, averaged over each edge's carriers at 300 K", "program": "The DFT code and BoltzTraP2 26.3.1"}, "notes": ["A carrier's mass is the harmonic mean over directions.", "The distance to the next band is the least at one k-point, among the states within 0.1 eV of the edge.", "A density-of-states mass gives the effective density of states at 300 K, and can lie under the conductivity mass where a band isn't parabolic.", "Values are capped at 50 mₑ. A heavier mass is only rough, and the interpolation's noise can make it far too light.", "Coordinates of k are in the reciprocal axes of the conventional cell.", "The remaining notes are on the crystal's structure and ground state.", "In a crystal of molecules, the gap in r²SCAN+rVV10 was typically 35 to 45% narrower than by G₀W₀ in our tests."], "values": {"electron_mass_mₑ": 9.9, "electron_masses_by_direction_mₑ": {"at 10° from b": 4.3, "at 4° from [1−11]": 17, "at 28° from [10−1]": "over 50"}, "electron_density_of_states_mass_mₑ": 8.8, "effective_density_of_conduction_states_at_300_K_per_cm3": 6.6e+20, "conduction_bottom_at": "zone-boundary point k = (0.5, 0, 0)", "distance_to_the_next_conduction_band_eV": 0.03, "hole_mass_mₑ": 5.2, "hole_masses_by_direction_mₑ": {"at 3° from b": 2.9, "at 26° from [1−11]": 5.2, "at 6° from [10−1]": 27}, "hole_density_of_states_mass_mₑ": 7.1, "effective_density_of_valence_states_at_300_K_per_cm3": 4.8e+20, "valence_top_at": "near k = (0.22, 0.45, 0.64)", "distance_to_the_next_valence_band_eV": 0.0}, "structure": {"cell": {"a": 7.221, "b": 8.055, "c": 12.473, "alpha": 73.33, "beta": 88.93, "gamma": 70.34}, "sites": [["C", "2i", -0.007, 0.112, 0.111], ["C", "2i", 0.0723, 0.982, 0.2141], ["C", "2i", 0.1174, 0.1797, 0.0391], ["C", "2i", 0.1903, 0.6281, 0.6933], ["C", "2i", 0.2741, 0.9173, 0.2452], ["C", "2i", 0.3486, 0.4879, 0.3168], ["C", "2i", 0.3191, 0.1181, 0.0684], ["C", "2i", 0.3194, 0.2262, 0.5828], ["C", "2i", 0.3264, 0.4663, 0.6622], ["C", "2i", 0.3591, 0.7699, 0.3568], ["C", "2i", 0.4225, 0.3214, 0.2754], ["C", "2i", 0.3965, 0.9858, 0.1709], ["C", "2i", 0.4727, 0.5864, 0.3377], ["H", "2i", 0.0234, 0.0708, 0.7285], ["H", "2i", 0.039, 0.6312, 0.6872], ["H", "2i", 0.1635, 0.84, 0.914], ["H", "2i", 0.0816, 0.4008, 0.6337], ["H", "2i", 0.229, 0.6206, 0.779], ["H", "2i", 0.2363, 0.7562, 0.4068], ["H", "2i", 0.1956, 0.7585, 0.6379], ["H", "2i", 0.2985, 0.2781, 0.2648], ["H", "2i", 0.4162, 0.9245, 0.4559], ["H", "2i", 0.4137, 0.1725, 0.0111], ["H", "2i", 0.4844, 0.3545, 0.1946], ["H", "2i", 0.4454, 0.0627, 0.8071], ["H", "2i", 0.538, 0.2063, 0.3333], ["O", "2i", 0.171, 0.5472, 0.3313], ["N", "2i", 0.2311, 0.3633, 0.6306], ["N", "2i", 0.4863, 0.8225, 0.4202], ["S", "2i", 0.1824, 0.1316, 0.5289], ["Cl", "2i", 0.0204, 0.3402, 0.9096]], "relaxed_in": "r²SCAN+rVV10", "starting_structure": "a measured one from the Crystallography Open Database"}, "ground_state": {"method": "r²SCAN+rVV10", "program": "dft", "energy_above_hull_meV_per_atom": 219, "magnetic_order": "none"}, "notes_on_the_results": {"notes": ["Electrons, whose edge lies at the zone-boundary point k = (0.5, 0, 0): 4.31 mₑ at 10° from b, 17.4 at 4° from [1−11] and 80 at 28° from [10−1], with a harmonic mean of 9.93. Their density-of-states mass, with all bands and valleys, is 8.80 mₑ. At the edge's own wavevector, the next band lies 0.12 eV higher. Among the states within 0.1 eV of the edge, that vertical distance falls to about 0.03 eV.", "The remaining notes are on the crystal's structure and ground state.", "Its volume ends 7% smaller than in the measured structure from which it began. The calculation leaves out thermal and zero-point expansion."], "on_the_method": {"known_error": "We have no test on crystals of molecules or on bands as narrow as its electrons' and holes', whose masses depend strongly on the functional, and whose real carriers often hop as small polarons."}}, "run_times": {"this_property": ["r²SCAN+rVV10 single point with band energies, 6 runs (62 atoms, 18 k-points): from 9 s (bands at 2 k-points) to 58 s (bands at 320 k-points) on 16 vCPUs (AMD EPYC), summing to 3.5 min.", "BoltzTraP2, band interpolation and Boltzmann transport (62 atoms, 7 bands, 560 irreducible k-points): 5 s on 4 vCPUs (AMD EPYC).", "Together these used 56 vCPU-minutes."]}}